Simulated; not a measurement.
{"formula": "AuBi2", "space_group": "P-3m1", "property": "orbital make-up of the electronic states", "method": {"name": "r²SCAN+rVV10, with Löwdin's projections of the states", "program": "our DFT code", "known_error": "In our tests on 61 crystals, our DFT code and VASP agreed within 0.05 eV on a centre and 1 point on a share nine times in ten, but another choice of orbitals often changes a share by 10 to 60% of itself, and typically moves a centre by 0.1 eV, or by 0.3 for an early metal's d and 0.7 for a metal's p."}, "notes": ["Our DFT code projects the states on free atoms' orbitals, made orthogonal by Löwdin's method, and our own script averages over energy, so counts and shares are approximate.", "A shell's centre is the mean energy of the middle 80% of its filled states, over all its element's atoms, and its marks are the means around their 10% and 90% points. Its count includes its share of the bonds, so a formally empty shell has one too.", "Energies are from the Fermi level, and states are counted down to −12 eV, or −17 for Bi 6s and Bi 6p. A shell may have gaps between its marks, so its centre is a mean and needn't be a level. Weight in a distant band can pull a mark far out, and the centre too.", "Densities of states are of both spins, and are converged to about 5%, except beside narrow peaks and in dips. Those at the Fermi level are averaged over about 0.1 eV, so beside a steep edge they take in its tail.", "The rest of the states lies in shells that aren't named, such as most elements' outer s, or in no orbital, as between the atoms. Most metals' empty p shells aren't projected on, so their neighbours' counts and shares take in part of that weight.", "These states are calculated without spin–orbit coupling, which would split Au 5d and Bi 6p."], "values": {"filled_shells": {"Au 5d": {"electrons_per_atom": 9.6, "centre_eV": -5.04, "lower_mark_eV": -5.7, "upper_mark_eV": -4.0}, "Bi 6s": {"electrons_per_atom": 1.9, "centre_eV": -10.92, "lower_mark_eV": -12.3, "upper_mark_eV": -5.4}, "Bi 6p": {"electrons_per_atom": 3.2, "centre_eV": -2.86, "lower_mark_eV": -6.4, "upper_mark_eV": -0.5}}, "states_at_the_fermi_level_per_eV_per_atom": 0.46, "mean_states_per_eV_per_atom_in_ranges_from_the_fermi_level": {"−1.5 to 0 eV": 0.54, "−0.3 to 0 eV": 0.48, "0 to 0.3 eV": 0.44, "0 to 1.5 eV": 0.47}, "shares_at_the_fermi_level_percent": {"Bi 6p": 83, "Au 5d": 7, "Bi 6s": 4, "the rest": 7}, "states_at_the_fermi_level_per_eV_per_atom_of_its_element": {"Au 5d": 0.092, "Bi 6s": 0.028, "Bi 6p": 0.57}}, "structure": {"cell": {"a": 4.264, "c": 5.301}, "sites": [["Au", "1a", 0, 0, 0], ["Bi", "2d", "1/3", "2/3", 0.2732]], "relaxed_in": "r²SCAN+rVV10", "starting_structure": "a calculated one from the Alexandria database"}, "ground_state": {"method": "r²SCAN+rVV10", "program": "our DFT code", "energy_above_hull_meV_per_atom": 11, "magnetic_order": "none"}, "notes_on_the_results": {"notes": ["Within 1.5 eV of the Fermi level the density of states, per eV and atom and averaged over about 0.1 eV, is highest (0.61) at +1.10 eV. Within 1.5 eV of the Fermi level it is lowest (0.40) at +0.60 eV.", "The remaining notes are on the crystal's structure and ground state.", "Another structure of this formula, one built by analogy with a form of AuSb₂, in space group Pa-3, lies 11 meV per atom below the crystal."]}, "run_times": {"this_property": ["Our DFT code, r²SCAN+rVV10 single point with density of states (3 atoms, 700 k-points, 4,212-point k-mesh for the density of states): 42 s on 4 vCPUs (Intel Xeon)."]}}